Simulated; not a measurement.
{"formula": "Zn2TeSe", "space_group": "R3m", "property": "point defect", "of": {"defect": "N on Te's site"}, "method": {"name": "HSE06 supercell at one k-point, with the atoms held where r²SCAN+rVV10 left them after a search in PBEsol, and corrected for its size", "program": "VASP 6.6.1, with our DFT code for the band gap and the permittivities, and pydefect 0.10.1 for the correction", "known_error": "Only two deep acceptors' levels were checked, which were 0.06 and 0.13 eV deeper than measured."}, "notes": ["Charges from +1 to −1 were calculated, in a supercell of 48 atoms whose images lie 11.0 Å apart. There, at one mean-value k-point, away from Γ, VASP relaxed eight defect structures with PBEsol, and then, with r²SCAN+rVV10, the best at each charge that the defect held. A relaxation stops, often at its first step in the second functional, once it is predicted to gain under 4 meV more in the first or 8 meV in the second, and that gain is counted. One that runs out of steps may have up to 50 meV left. The size correction (after Kumagai and Oba) uses a static permittivity of 10.0 to 10.2 by axis.", "Only the nearest neighbours are listed, so longer bonds may be left out.", "A shallow level's depth isn't the hybrid's own, since the model takes its mass and permittivity from the study in r²SCAN.", "The remaining notes are on the crystal's structure and ground state.", "Without spin–orbit coupling, a narrow gap in r²SCAN+rVV10 of a compound of Sb, Te, Hg or Tl can be too wide as well as too narrow.", "With spin–orbit coupling a gap in r²SCAN+rVV10 is usually too narrow, so it needn't be nearer the real one than the gap without."], "caution": "Some of these results are doubtful; see the notes after them.", "structure": {"cell": {"a": 4.151, "c": 20.311}, "sites": [["Zn", "3a", 0, 0, 0], ["Zn", "3a", 0, 0, 0.4894], ["Te", "3a", 0, 0, 0.6189], ["Se", "3a", 0, 0, 0.1201]], "relaxed_in": "r²SCAN+rVV10", "starting_structure": "a calculated one from the Materials Project"}, "values": {"host_band_gap_eV": 1.55, "stable_charges": [0, -1], "transition_levels": [{"charges": "0/-1", "above_valence_band_eV": 0.06, "below_conduction_band_eV": 1.48, "kind": "shallow acceptor"}]}, "ground_state": {"method": "r²SCAN+rVV10", "program": "our DFT code", "energy_above_hull_meV_per_atom": 31, "magnetic_order": "none"}, "notes_on_the_results": {"notes": ["VASP then ran HSE06 on two of the defect's structures and on the perfect cell, with the atoms held. Those are the states that were stable in r²SCAN or might become so, and the hybrid hasn't tested any other charge. The valence-band top is the perfect cell's highest level, moved by r²SCAN's step from its k-point to the true top, and the gap of 1.5 eV is HSE06's by our DFT code. These values leave out spin–orbit coupling, which narrows the ground state's gap by 0.26 eV.", "As the Fermi level rises through the gap, the defect's charge goes from 0 to −1. (0/−1) is shallow: no deeper state of its hole was found, and a hydrogen-like model with a calculated band mass of 0.47 free-electron masses binds it by roughly 0.062 eV. No positive state was found to be stable in the gap.", "Counting from the valence-band top, the study from r²SCAN+rVV10's energies, in the same gap, has (0/−1) shallow, about 0.062 eV from the valence-band top by a hydrogen-like model.", "At a charge of −1, it has 4 Zn at 1.97 Å, where Te had 4 Zn at 2.59 to 2.63 Å.", "In HSE06 some of the charge is in a band at a charge of 0, so that state is left out.", "These further numbers aren't settled. A state at a charge of 0 isn't counted, since some of the charge is in a band. If it is counted, then by HSE06's own states, at 0 and −1, (0/−1) lies 0.03 eV inside the valence band. The energy of so spread a hole depends on the cell. At its one k-point, the perfect crystal's highest filled level lies 0.26 eV below the valence-band top, and the hole gains up to 0.11 eV by exchange with itself.", "The remaining notes are on the crystal's structure and ground state.", "Another structure of this formula, one from Alexandria in space group I-42d, lies 17 meV per atom below the crystal."]}, "run_times": {"this_property": ["Our DFT code, r²SCAN single point, 2 runs (4 atoms): 4 s (108 k-points) and 7 s (392 k-points) on 4 vCPUs.", "Our DFT code, r²SCAN single point with band energies, 3 runs (4 atoms): from 5 s (108 k-points, bands at 68 k-points) to 9 s (108 k-points, bands at 3 k-points) on 4 vCPUs, summing to 19 s.", "Our DFT code, HSE06 single point (4 atoms, 196 k-points): 26 s on 16 vCPUs (Intel Xeon).", "Our DFT code, r²SCAN DFPT Γ-point phonons, permittivity and Born charges with their ground state (4 atoms, 256 k-points, 864-point k-mesh for the density and further k-points of its own for the field's response): 2.5 min on 4 vCPUs (Intel Xeon Platinum 8488C).", "pydefect, finite-size charge corrections, 8 runs: 2 to 3 s each on 4 vCPUs, summing to 23 s.", "Its runs, timed or not, include those on the perfect crystal, and the semilocal search for the defect's structures."]}}